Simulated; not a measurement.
{"film": "amorphous In–Ga–Zn oxide (In:Ga:Zn = 5:1:6)", "defect": "an oxygen vacancy", "method": "Plane-wave PAW DFT in VASP 6.6.1, with the potentials In_d, Ga_d_GW, Zn, O and H, at 450 eV, in a periodic amorphous cell of about 72 metal atoms, made self-consistent at the one k-point (¼, ¼, ¼). Each run begins with a rough one in PBEsol, which in a charged cell gives a BRMIX warning, as it starts from neutral atoms. Every run is a single point at a structure that r²SCAN relaxed in our DFT code, in a cell that a learned potential had quenched. A defect's structure is a minimum from a search about one site. It needn't be the lowest there, nor its charge the stable one. The cell has one defect for about 100 O, and a uniform background cancels any charge. Its O are matched to the perfect film's by the least movement, which also names any vacant site, and a distance from the defect is from the nearest of that site and its H. r²SCAN and LAK are meta-GGAs, and HSE06 is a screened hybrid. A quadrupole coupling, as NMR sees it, is C_Q = eQV_zz/h, where V_zz is the largest principal value in size of the electric field gradient at the nucleus, with the atoms at rest and no spin. η is that tensor's asymmetry, from 0 to 1, and near 1 the sign of C_Q means little. Q is 2.85783 for ²H, −25.58 for ¹⁷O, 772 for ¹¹⁵In, 107 for ⁷¹Ga and 122 for ⁶⁷Zn, in mb (Pyykkö, Mol. Phys. 116, 1328, 2018), the last good to 8%. The cores are frozen, so their polarisation is left out. The atoms described are any H, any hydroxyl's O, the nearest metal to any H on metal and, where electrons are trapped, the nearby metal or pair of metals whose spheres gain most s electrons in r²SCAN. Beside an H, those must also match the metals that hold the electrons in our DFT code. If that leaves no O or no metal, the most changed one is added, which is that within 4 Å whose 1s level the defect moves most, up or down. In, Ga and Zn count as bonded to O within 2.65, 2.35 and 2.5 Å, and to H within 2.45, 2.2 and 2.25, and H to O within 1.3.", "film's_making": "The film is modelled by 7 cubic, periodic and stoichiometric cells of 162 atoms, with no surface and no hydrogen of their own. A learned potential cooled each from a melt, at 10 K/ps from 1,900 to 700 K, at no pressure. 1 more of this film's cells was dropped for beginning to crystallise. r²SCAN relaxed the cells to zero pressure, though a cube keeps a shear stress of about 1 GPa, and aged them: it put a vacancy (neutral, and +2) or a proton at each O, or a hydride beside each metal atom, relaxed, undid that and relaxed again, and kept any form that was over 0.04 eV lower with no O–O or metal–metal bond. A wider search can still find lower ones. A sputtered or ALD film isn't made so, and its structure may differ.", "known_errors": "Against PySCF's r²SCAN with all electrons in 11 small molecules, the gradients at In, Ga and Zn were on average 10 to 12% too small with the usual potentials, and 2 to 4% with semicore ones, which free the next s and p shells. With either they were about 4% too small at O, and 3% too large at H. In four cells of amorphous InGaZnO₄, semicore potentials raised In's by 10%, Ga's by 9% and Zn's by 4%. No value here is corrected for that. In five defects' cells with the usual potentials, a cutoff of 600 eV or four k-points moved an element's in r²SCAN by under 1% on average. No larger cell was tried, and no second code has repeated a film.", "lab_check": "Against seven measured couplings of Zn, Ga and O in crystalline oxides and hydroxides, r²SCAN's median miss was 20%, which misses our bar of 15%, LAK's 20% and HSE06's 18%. r²SCAN's were 20 to 26% too small at three Ga, 43% at the one Zn, and up to 17% too large at three O. With semicore potentials, which we tried afterwards, its median miss was 18%. We found none at In or H, or in a film.", "series": "Quadrupole couplings: oxygen vacancies in amorphous In–Ga–Zn oxide (In:Ga:Zn = 5:1:6)", "cell": {"name": "cell 2, site 133", "atoms_with_no_defect": "In30 Ga6 Zn36 O90", "side_Å": 12.76, "film's_density_g/cm³": 6.14}, "charge": "+2", "metals_about_the_vacant_site_in_the_perfect_film": "In2Zn2", "atoms_within_4_Å_of_the_defect_or_described_below,_by_their_numbers_in_this_cell,_xyz_in_Å": "the vacant site: 0.00 0.00 0.00; O 148: -1.96 0.53 -0.45; Zn 62: -0.79 0.40 -2.07; In 0: 2.29 0.11 -0.74; O 151: -0.61 -1.72 1.60; Zn 52: -0.33 -2.48 -0.23; O 133: -0.64 -1.59 -1.87; In 8: -1.70 0.21 1.94; O 126: 1.90 1.96 0.15; O 135: 1.14 0.93 -2.39; O 149: 0.26 0.57 2.84; Zn 45: 1.20 -1.21 2.42; O 147: 2.66 -0.91 1.09; Zn 71: 0.95 2.64 -1.44; Ga 33: -2.20 2.36 -0.27; Zn 38: 1.34 2.10 2.08; O 83: -1.05 2.78 -1.61; O 107: 2.43 -1.69 -1.86; O 102: -1.90 2.47 1.58; Zn 37: -3.71 -0.42 -0.43; O 116: 1.23 -3.57 0.05; O 140: -3.41 -0.90 1.41; Zn 47: 0.86 -2.16 -3.04; Zn 43: 2.97 -2.66 0.04", "nuclei": [{"nucleus": "¹⁷O of atom 148", "is": "the most changed O within 4 Å", "neighbours_(and_how_many_O_each_metal_has)": "Ga at 1.86 Å (4 O), Zn at 1.99 Å (4 O), Zn at 2.00 Å (5 O), In at 2.42 Å (6 O)", "from_the_defect_Å": 2.08, "in_the_perfect_film": "Ga at 1.82 Å (4 O), Zn at 1.90 Å (4 O), Zn at 1.95 Å (5 O)", "moved_from_there_Å": 1.11, "in_the_perfect_film_in_r²SCAN": {"C_Q_MHz": 4.01, "η": 0.59}, "C_Q_MHz": {"r²SCAN": -1.08, "LAK": 0.99, "HSE06": -1.14}, "η": {"r²SCAN": 0.71, "LAK": 0.99, "HSE06": 0.5}}, {"nucleus": "⁶⁷Zn of atom 62", "is": "the most changed metal within 4 Å", "neighbours": "O at 2.00, 2.00, 2.02, 2.05 and 2.44 Å; nearest metal Zn at 2.90 Å", "from_the_defect_Å": 2.25, "in_the_perfect_film": "O at 1.95, 2.03, 2.07, 2.10 and 2.30 Å; nearest metal Zn at 2.95 Å", "moved_from_there_Å": 0.2, "in_the_perfect_film_in_r²SCAN": {"C_Q_MHz": -14.6, "η": 0.54}, "C_Q_MHz": {"r²SCAN": -16.6, "LAK": -16.9, "HSE06": -17.1}, "η": {"r²SCAN": 0.91, "LAK": 0.93, "HSE06": 0.87}}], "other_atoms_within_4_Å": {"columns": "the atom (and its neighbours), its distance from the defect in Å, C_Q in MHz in the perfect film in r²SCAN, the same here in r²SCAN, LAK and HSE06, and η here in r²SCAN", "rows": ["In 0 (5 O, was 6 O) 2.41 80 184 183 197 0.70", "O 151 (InGaZn2) 2.42 -2.88 2.55 2.47 -2.64 0.96", "Zn 52 (4 O) 2.52 33.9 27.3 27.9 27.8 0.67", "O 133 (Zn4) 2.54 2.14 1.91 1.83 1.95 0.69", "In 8 (6 O, was 5 O) 2.59 -217 250 247 264 0.94", "O 126 (In2Zn2) 2.74 -2.23 1.90 -1.77 1.96 0.96", "O 135 (In2Zn2) 2.80 -2.42 -2.09 -1.97 -2.27 0.49", "O 149 (InZn3) 2.90 1.40 1.73 1.66 1.79 0.57", "Zn 45 (4 O) 2.96 21.6 18.1 18.5 18.3 0.16", "O 147 (In2Zn2) 3.02 1.96 1.91 1.84 2.01 0.71", "Zn 71 (4 O) 3.15 30.8 28.3 28.8 29.1 0.67", "Ga 33 (4 O) 3.24 -16.0 21.4 21.4 22.1 0.65", "Zn 38 (4 O) 3.24 23.1 23.0 23.6 23.3 0.36", "O 83 (InGaZn2) 3.38 -1.85 -2.24 -2.13 2.33 0.90", "O 107 (In2Zn2) 3.50 3.22 -2.82 -2.69 -2.99 0.92", "O 102 (In2GaZn) 3.50 2.86 2.23 2.09 2.31 0.62", "Zn 37 (4 O) 3.75 14.7 -17.1 -17.3 -17.6 0.54", "O 116 (InZn3) 3.78 -1.20 -1.54 -1.49 -1.55 0.27", "O 140 (In2Zn) 3.80 4.10 -2.68 -2.53 -2.85 0.80", "Zn 47 (4 O) 3.82 9.9 13.2 13.3 13.5 0.68", "Zn 43 (5 O) 3.98 -18.7 -17.3 -17.7 -17.9 0.29"]}, "run_times": ["r²SCAN ground state, with core levels and field gradients, in VASP, 2 runs (161 to 162 atoms): 555 to 599 s each on 16 vCPUs (AMD EPYC).", "LAK ground state, with core levels and field gradients, in VASP (161 atoms): 1,034 s on 16 vCPUs (Intel Xeon).", "HSE06 ground state, with core levels and field gradients, in VASP (161 atoms): 3,089 s on 16 vCPUs (AMD EPYC)."]}